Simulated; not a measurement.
{"material": "amorphous La₀.₆Zr₀.₄O₁.₇ on SiGe₃", "family": "amorphous insulators on silicon, germanium and other cubic channels", "design": {"channel": "SiGe3", "host": "La", "guest": "Zr", "share": 0.4, "nitrogen": 0}, "what": "one cell of amorphous La₀.₆Zr₀.₄O₁.₇", "formula": "La22Zr15O63", "method": "Quenched from the melt with the learned potential PET-MAD, which also gave the vibrations, and relaxed with its cell in r²SCAN (our DFT code). The gap with vibrations is from one snapshot, so its difference from the gap at rest is noisy. A gap is at Γ. It passes over one filled level for every 20 anions, and up to as many empty ones that are spread over fewer than ten atoms. The optical permittivity is from r²SCAN in VASP.", "check_against_measurements": {"summary": "This method failed its check, against internal photoemission from one group on 12 channels and photoemission from seven groups on silicon. Between channels, a change in the insulator's conduction edge over the channel's valence edge was 0.68 eV off (root mean square), where 0.5 was allowed and predicting no change gives 0.70. A change of insulator was 0.69 eV off for electrons, against 0.64, and 0.87 for holes, against 0.92. Without silica, both were about twice as far off as predicting no change. Against internal photoemission, the conduction edges of insulators other than silica lay 0.5 eV too low on silicon, on average, and 0.5 eV too high on germanium. Barriers for holes were 0.7 eV too high on average, and Al₂O₃'s and HfO₂'s on silicon 0.9 to 2.3 eV too high. Nine of the alloy channels weren't compared, SiGe among them. The channel's gap, which the barrier for electrons subtracts, is unchecked, as are the density, the permittivity and the bonds.", "properties": {}}, "caveats": ["By our own rule, a cell is partly crystallised if its cations' strongest Bragg peak is over half a perfect crystal's. Glassy ones have 0.15 to 0.4 of it, and some lie between.", "The hybrid's gaps of these glasses can miss those of real films by about 2 eV either way. Silica's is 9.9 eV against a measured 8.9 (Afanas'ev and Stesmans, 2000)."], "quench_ps": 13.8, "partly_crystallised": false, "density_g_cm3": 5.661, "optical_permittivity_zz": 4.149, "gap_ev": {"r2scan": 4.101, "hse06": 5.135, "dielectric_dependent_pbe0": 5.799, "dielectric_dependent_pbe0_with_vibrations": 5.472}, "cations": {"La": {"anions_around": 6.818, "median_bond_angstrom": 2.487}, "Zr": {"anions_around": 6.0, "median_bond_angstrom": 2.095}}, "largest_force_left_ev_angstrom": 0.048, "structure_from_learned_potential": {"lattice_angstrom": [[11.704, 0.0, 0.0], [0.0, 11.704, 0.0], [0.0, 0.0, 11.704]], "sites_fractional": [["O", 0.1458, 0.6405, 0.3054], ["Zr", 0.4448, 0.4205, 0.6903], ["O", 0.6547, 0.1481, 0.3857], ["O", 0.8978, 0.5805, 0.9534], ["La", 0.3532, 0.43, 0.9668], ["Zr", 0.8183, 0.7313, 0.8855], ["O", 0.7987, 0.2365, 0.1595], ["La", 0.4926, 0.9801, 0.3584], ["O", 0.1715, 0.5654, 0.9531], ["O", 0.1422, 0.755, 0.0926], ["La", 0.2402, 0.8103, 0.4058], ["O", 0.0439, 0.4685, 0.4222], ["O", 0.9062, 0.1377, 0.3611], ["O", 0.5103, 0.0129, 0.6813], ["O", 0.4706, 0.276, 0.0844], ["La", 0.5234, 0.1709, 0.7785], ["La", 0.3436, 0.9035, 0.6968], ["La", 0.9678, 0.8722, 0.1309], ["O", 0.1573, 0.2791, 0.3435], ["La", 0.5037, 0.7058, 0.8999], ["O", 0.6173, 0.0314, 0.183], ["O", 0.6033, 0.5131, 0.6285], ["Zr", 0.1431, 0.7975, 0.9156], ["La", 0.312, 0.9027, 0.0965], ["O", 0.7421, 0.1117, 0.7311], ["O", 0.6485, 0.853, 0.4783], ["O", 0.0196, 0.808, 0.4412], ["O", 0.8929, 0.9857, 0.5543], ["O", 0.6935, 0.8558, 0.9032], ["Zr", 0.8559, 0.5913, 0.1218], ["Zr", 0.6733, 0.8841, 0.0855], ["O", 0.0034, 0.2069, 0.8889], ["La", 0.2119, 0.1739, 0.5338], ["O", 0.9049, 0.6932, 0.2561], ["O", 0.3194, 0.7909, 0.9087], ["O", 0.1487, 0.793, 0.7448], ["O", 0.3658, 0.8552, 0.2706], ["O", 0.3124, 0.4511, 0.5854], ["O", 0.2479, 0.0822, 0.7], ["Zr", 0.9923, 0.983, 0.3982], ["La", 0.6742, 0.9111, 0.6815], ["La", 0.5223, 0.5449, 0.2524], ["La", 0.2963, 0.2524, 0.2078], ["O", 0.6259, 0.4069, 0.3862], ["O", 0.0043, 0.4891, 0.1472], ["O", 0.0714, 0.4377, 0.7374], ["Zr", 0.5001, 0.103, 0.056], ["O", 0.5737, 0.3795, 0.8272], ["La", 0.2085, 0.5931, 0.7112], ["Zr", 0.1522, 0.5838, 0.1294], ["O", 0.3968, 0.5528, 0.7957], ["O", 0.8188, 0.7663, 0.7167], ["O", 0.6308, 0.6298, 0.4027], ["O", 0.9675, 0.8178, 0.9097], ["O", 0.0154, 0.2597, 0.5732], ["O", 0.7976, 0.7507, 0.0669], ["O", 0.3952, 0.0815, 0.9252], ["Zr", 0.7677, 0.0971, 0.247], ["La", 0.6513, 0.3594, 0.0424], ["O", 0.7996, 0.3592, 0.8937], ["O", 0.5081, 0.5326, 0.0451], ["O", 0.8264, 0.464, 0.6528], ["La", 0.8281, 0.1324, 0.9128], ["O", 0.3946, 0.1529, 0.4129], ["O", 0.6383, 0.7853, 0.2279], ["Zr", 0.7211, 0.4995, 0.4923], ["O", 0.1513, 0.9593, 0.9679], ["La", 0.1997, 0.1469, 0.8803], ["Zr", 0.7407, 0.7701, 0.3633], ["O", 0.5166, 0.7815, 0.7199], ["O", 0.844, 0.3718, 0.4591], ["O", 0.6855, 0.6095, 0.8633], ["O", 0.3778, 0.0742, 0.1776], ["O", 0.0843, 0.9591, 0.254], ["Zr", 0.9983, 0.6393, 0.4038], ["O", 0.3977, 0.8885, 0.5024], ["O", 0.2903, 0.7087, 0.5792], ["La", 0.9857, 0.821, 0.6404], ["O", 0.2038, 0.2996, 0.0177], ["Zr", 0.5258, 0.268, 0.4252], ["O", 0.5234, 0.2859, 0.5942], ["O", 0.832, 0.6376, 0.462], ["O", 0.5104, 0.9009, 0.0353], ["O", 0.1392, 0.0029, 0.4858], ["O", 0.4161, 0.3697, 0.3285], ["La", 0.8292, 0.1743, 0.5567], ["La", 0.2585, 0.4842, 0.3944], ["Zr", 0.7128, 0.4665, 0.783], ["La", 0.0149, 0.4033, 0.9232], ["O", 0.8348, 0.9236, 0.3038], ["La", 0.4887, 0.6966, 0.5362], ["O", 0.0398, 0.6175, 0.5808], ["O", 0.7298, 0.4985, 0.1684], ["O", 0.2823, 0.4877, 0.1701], ["O", 0.635, 0.1626, 0.96], ["O", 0.8148, 0.001, 0.084], ["La", 0.9686, 0.3244, 0.3033], ["O", 0.3581, 0.3086, 0.7913], ["Zr", 0.9849, 0.4302, 0.5886], ["O", 0.391, 0.6257, 0.3737]]}, "structure_after_r2scan": {"lattice_angstrom": [[11.681, 0.211, 0.005], [0.211, 11.681, 0.341], [0.005, 0.341, 11.692]], "sites_fractional": [["O", 0.1278, 0.6322, 0.3042], ["Zr", 0.4518, 0.434, 0.6958], ["O", 0.648, 0.1518, 0.3852], ["O", 0.9066, 0.5868, 0.9676], ["La", 0.3555, 0.4463, 0.9661], ["Zr", 0.8422, 0.7366, 0.8868], ["O", 0.7952, 0.2509, 0.1606], ["La", 0.4851, 0.9802, 0.3618], ["O", 0.1708, 0.5924, 0.9454], ["O", 0.1624, 0.7635, 0.0947], ["La", 0.2247, 0.8103, 0.3738], ["O", 0.0562, 0.4542, 0.4593], ["O", 0.901, 0.133, 0.3533], ["O", 0.5141, 0.0227, 0.6641], ["O", 0.4747, 0.2853, 0.088], ["La", 0.5298, 0.1714, 0.7729], ["La", 0.3564, 0.9136, 0.7022], ["La", 0.004, 0.9214, 0.0828], ["O", 0.1477, 0.2687, 0.3373], ["La", 0.5299, 0.71, 0.8987], ["O", 0.616, 0.0335, 0.1883], ["O", 0.6068, 0.5195, 0.6303], ["Zr", 0.1716, 0.775, 0.9094], ["La", 0.3335, 0.9095, 0.0784], ["O", 0.7345, 0.114, 0.7298], ["O", 0.6395, 0.8439, 0.4698], ["O", 0.9349, 0.7973, 0.4545], ["O", 0.8727, 0.9901, 0.5558], ["O", 0.7024, 0.84, 0.919], ["Zr", 0.8534, 0.6078, 0.137], ["Zr", 0.6971, 0.887, 0.0935], ["O", 0.0106, 0.1979, 0.9275], ["La", 0.1837, 0.143, 0.5133], ["O", 0.8967, 0.6539, 0.291], ["O", 0.344, 0.8023, 0.9067], ["O", 0.1867, 0.776, 0.7367], ["O", 0.3781, 0.8598, 0.265], ["O", 0.3322, 0.4935, 0.5828], ["O", 0.2443, 0.0884, 0.6936], ["Zr", 0.9568, 0.9637, 0.3924], ["La", 0.6843, 0.9124, 0.6598], ["La", 0.5235, 0.5545, 0.2503], ["La", 0.2959, 0.2612, 0.2069], ["O", 0.6171, 0.4045, 0.3808], ["O", 0.004, 0.4887, 0.1511], ["O", 0.0848, 0.3979, 0.7548], ["Zr", 0.5056, 0.1129, 0.0583], ["O", 0.5799, 0.3922, 0.8335], ["La", 0.1895, 0.5767, 0.7], ["Zr", 0.1446, 0.5934, 0.1366], ["O", 0.3945, 0.5631, 0.794], ["O", 0.8362, 0.7883, 0.7197], ["O", 0.631, 0.6269, 0.4006], ["O", 0.9998, 0.8189, 0.8801], ["O", 0.0081, 0.2317, 0.5836], ["O", 0.8566, 0.7788, 0.0687], ["O", 0.4006, 0.0889, 0.9254], ["Zr", 0.76, 0.1067, 0.2456], ["La", 0.6557, 0.3716, 0.0453], ["O", 0.809, 0.3644, 0.8994], ["O", 0.509, 0.5464, 0.0413], ["O", 0.8101, 0.3953, 0.6506], ["La", 0.8262, 0.1504, 0.9048], ["O", 0.3875, 0.1513, 0.4157], ["O", 0.6786, 0.754, 0.2108], ["Zr", 0.7165, 0.4836, 0.4904], ["O", 0.165, 0.9595, 0.959], ["La", 0.2057, 0.166, 0.8705], ["Zr", 0.7573, 0.7539, 0.3716], ["O", 0.5266, 0.7842, 0.7096], ["O", 0.8436, 0.3682, 0.4441], ["O", 0.7114, 0.6154, 0.8497], ["O", 0.375, 0.0826, 0.1736], ["O", 0.0715, 0.9358, 0.2631], ["Zr", 0.0, 0.6285, 0.4476], ["O", 0.3708, 0.8659, 0.5075], ["O", 0.15, 0.6855, 0.5201], ["La", 0.0082, 0.8387, 0.6464], ["O", 0.2056, 0.3156, 0.0148], ["Zr", 0.5166, 0.2683, 0.4283], ["O", 0.5261, 0.2967, 0.5944], ["O", 0.8227, 0.6136, 0.4888], ["O", 0.531, 0.9112, 0.04], ["O", 0.1069, 0.964, 0.4931], ["O", 0.4078, 0.3728, 0.3293], ["La", 0.8141, 0.1791, 0.5509], ["La", 0.2572, 0.4898, 0.3973], ["Zr", 0.7185, 0.468, 0.7783], ["La", 0.0154, 0.4006, 0.9473], ["O", 0.8116, 0.9269, 0.2947], ["La", 0.4938, 0.6968, 0.5305], ["O", 0.9945, 0.5799, 0.6312], ["O", 0.7267, 0.5079, 0.1631], ["O", 0.2801, 0.4977, 0.1675], ["O", 0.6344, 0.1736, 0.9576], ["O", 0.8181, 0.0206, 0.0763], ["La", 0.9612, 0.3309, 0.2994], ["O", 0.365, 0.3201, 0.7932], ["Zr", 0.9824, 0.402, 0.6135], ["O", 0.3842, 0.6339, 0.3755]]}, "run_times": ["r²SCAN and HSE06 on the channel's crystal in our DFT code (8 atoms): 227 s on 16 vCPUs (AMD EPYC).", "melt, quench and vibrations of the glass with PET-MAD, 6 runs (100 atoms): 2,197 to 2,716 s each on 4 vCPUs (AMD EPYC).", "r²SCAN relaxation of the glass in our DFT code, 6 runs (100 atoms): 167 to 1,066 s each on 16 vCPUs (AMD EPYC, Intel Xeon).", "levels of the glass in our DFT code, once with HSE06 and twice with dielectric-dependent PBE0, 6 runs (100 atoms): 274 to 711 s each on 16 vCPUs (AMD EPYC, Intel Xeon).", "melt and quench of the insulator on the channel with PET-MAD, 10 runs (212 atoms): 461 to 1,265 s each on 16 vCPUs (AMD EPYC, Intel Xeon).", "r²SCAN relaxation of the stack in our DFT code, 10 runs (212 atoms): 205 to 737 s each on 16 vCPUs (AMD EPYC, Intel Xeon)."]}